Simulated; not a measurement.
{"formula": "BaCuSeF", "space_group": "P4/nmm", "property": "point defect", "of": {"defect": "Ba vacancy"}, "method": {"name": "HSE06 supercell at one k-point, with the atoms held where r²SCAN left them after a search in PBEsol, and corrected for its size", "program": "VASP 6.6.1, with our DFT code for the band gap and the permittivities, and pydefect 0.10.1 for the correction", "known_error": "This sort of defect wasn't checked systematically, but donors' levels deeper than 0.1 eV were 0.3 eV from measured ones on average, and anion vacancies' 0.5 eV."}, "notes": ["Charges from +2 to −2 were calculated, in a supercell of 64 atoms whose images lie 11.9 Å apart. There, at one mean-value k-point, away from Γ, VASP relaxed 13 defect structures with PBEsol, and then, with r²SCAN, the best at each charge that the defect held. A relaxation stops, often at its first step in the second functional, once it is predicted to gain under 4 meV more in the first or 8 meV in the second, and that gain is counted. One that runs out of steps may have up to 50 meV left. The size correction (after Kumagai and Oba) uses a static permittivity of 12.3 to 13.3 by axis.", "At a charge of 0 or above, the vacancy's holes can bond the anions around it in many ways. So further starting structures brought those anions together, or moved one towards the empty site. The most promising new structures, if any, were also relaxed in r²SCAN, and count where it finds them clearly lower. A still lower one isn't ruled out.", "The remaining notes are on the crystal's structure and ground state.", "r²SCAN puts Cu's and Ag's filled d levels too high, so such a compound's gap is typically 0.6 to 1.1 eV too narrow, and can close."], "caution": "Some of these results are doubtful; see the notes after them.", "values": {"host_band_gap_eV": 2.55, "stable_charges": null, "transition_levels": [{"charges": "0/-1", "above_valence_band_eV": null, "below_conduction_band_eV": null}, {"charges": "-1/-2", "above_valence_band_eV": null, "below_conduction_band_eV": null}]}, "structure": {"origin_choice": 2, "cell": {"a": 4.221, "c": 9.17}, "sites": [["Ba", "2c", 0.25, 0.25, 0.3288], ["Cu", "2a", 0.75, 0.25, 0], ["Se", "2c", 0.25, 0.25, 0.8483], ["F", "2b", 0.75, 0.25, 0.5]], "relaxed_in": "r²SCAN", "starting_structure": "a calculated one from the Materials Project"}, "ground_state": {"method": "r²SCAN", "program": "our DFT code", "energy_above_hull_meV_per_atom": 0, "magnetic_order": "none"}, "notes_on_the_results": {"notes": ["VASP then ran HSE06 on two of the defect's structures and on the perfect cell, with the atoms held. Those are the states that were stable in r²SCAN or might become so, and the hybrid hasn't tested any other charge. The valence-band top is the perfect cell's highest level, moved by r²SCAN's step from its k-point to the true top, and the gap of 2.5 eV is HSE06's by our DFT code.", "As the Fermi level rises through the gap, the defect's charge seems to go from 0 to −1, then −2. (0/−1) isn't settled: at a charge of 0, a further hole may well be held like the one before it, but this method can't show by how much. (−1/−2) isn't settled: at a charge of −1, no state was found that holds its hole, but with a calculated band mass of 1.2 free-electron masses that would be bound too tightly for a hydrogen-like model. It isn't known whether the defect can turn positive.", "Counting from the valence-band top, the study from r²SCAN's energies, in the same gap, has (0/−1) not settled; (−1/−2) not settled. Not all of that study's levels are settled.", "At a charge of −2, its 4 nearest F (at first 2.63 Å away) move about 0.2 Å outwards.", "In HSE06 some of the charge is in a band at a charge of −1, so that state is left out.", "These further numbers aren't settled. A state at a charge of −1 isn't counted, since some of the charge is in a band. If it is counted, then by HSE06's own states, at −1 and −2, (−1/−2) lies 0.37 eV above the valence-band top. The energy of so spread a hole depends on the cell. At its one k-point, the perfect crystal's highest filled level lies 0.10 eV below the valence-band top, and the hole gains up to 0.10 eV by exchange with itself.", "The study in r²SCAN has these doubts, which the hybrid hasn't tested. With the Fermi level at the conduction-band bottom, Cu on Ba's site and a distant vacancy of Cu together cost 0.8 eV less, so there this vacancy may turn into such a pair.", "HSE06 often makes so wide a gap too narrow, by a few tenths of an eV or, in the widest, by over 2 eV, so levels may lie further from one edge or both than is given, and one just inside the true gap may be missed."]}, "run_times": {"this_property": ["Our DFT code, r²SCAN single point (8 atoms, 64 k-points): 8 s on 4 vCPUs (AMD EPYC).", "Our DFT code, HSE06 single point (8 atoms, 64 k-points): 27 s on 16 vCPUs (AMD EPYC).", "Our DFT code, r²SCAN single point with band energies (8 atoms, 128 k-points, bands at 4 k-points): 11 s on 4 vCPUs (AMD EPYC).", "Our DFT code, r²SCAN DFPT Γ-point phonons, permittivity and Born charges with their ground state (8 atoms, 100 k-points, further k-points of its own for the field's response): 45 s on 16 vCPUs (AMD EPYC).", "pydefect, finite-size charge corrections, 8 runs: 2 to 3 s each on 4 vCPUs, summing to 18 s.", "Its runs, timed or not, include those on the perfect crystal, and the semilocal search for the defect's structures."]}}